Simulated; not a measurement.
{"formula": "CsRaSiO3(OH)", "space_group": "P2_1", "property": "electric field gradients and quadrupole couplings", "method": {"name": "r²SCAN", "program": "dft", "known_error": "In our tests on 74 crystals, 83 quadrupole couplings of various elements lay typically 10% from the measured ones, and within 25% four times in five, though small ones can be far off."}, "notes": ["The gradients are for atoms at rest. Vzz is the tensor's principal value of largest size. A coupling is the size of eQVzz/h, for the isotope's tabulated quadrupole moment Q (Stone, IAEA, INDC(NDS)-0833, 2021). A site's number counts its element's sites in the structure's order.", "We haven't compared a gradient at Ra with measurement, so the known error doesn't cover it.", "Our tests had no ²H. Where water or a CH₃, NH₃ or NH₄ group turns, a measured coupling is an average, and can be far smaller.", "The values leave out spin–orbit coupling.", "The remaining notes are on the crystal's structure and ground state.", "Nearly all the compounds of Ra from which the hull is built are copies of like elements' compounds, so a missing competing phase is likelier than usual.", "The gap in r²SCAN is typically 20 to 30% too narrow, by our tests."], "caution": "The crystal's structure or ground state is in some doubt; see the notes after the results.", "structure": {"cell": {"a": 6.084, "b": 8.356, "c": 6.13, "beta": 117.49}, "sites": [["Cs", "2a", 0.2136, 0, 0.3522], ["Ra", "2a", 0.5022, 0.728, 0.0111], ["H", "2a", 0.0494, 0.7082, 0.468], ["Si", "2a", 0.1241, 0.4695, 0.319], ["O", "2a", 0.1734, 0.9741, 0.8564], ["O", "2a", 0.1939, 0.6479, 0.4793], ["O", "2a", 0.2007, 0.3329, 0.5317], ["O", "2a", 0.2832, 0.4647, 0.1679]], "relaxed_in": "r²SCAN", "starting_structure": "a guess, made by putting other elements into another crystal's structure, with its cell estimated from like compounds, by learned potentials and a fit to DFT's volumes"}, "values": {"sites": {"Cs": {"Vzz_1e21_V_per_m2": -8.93, "asymmetry": 0.45, "isotope": "133Cs", "quadrupole_coupling_size_MHz": 0.74, "highest_NQR_line_MHz": 0.155}, "Ra": {"Vzz_1e21_V_per_m2": -33.7, "asymmetry": 0.55}, "H": {"Vzz_1e21_V_per_m2": 3.13, "asymmetry": 0.06, "isotope": "2H", "quadrupole_coupling_size_MHz": 0.216, "highest_NQR_line_MHz": 0.165}, "Si": {"Vzz_1e21_V_per_m2": 4.26, "asymmetry": 0.25}, "O1": {"Vzz_1e21_V_per_m2": 4.19, "asymmetry": 0.26, "Vzz_axis": "towards a neighbouring Si", "isotope": "17O", "quadrupole_coupling_size_MHz": 2.59, "highest_NQR_line_MHz": 0.768}, "O2": {"Vzz_1e21_V_per_m2": 11.5, "asymmetry": 0.57, "Vzz_axis": "at 14° to the line to its nearest atom, an H", "isotope": "17O", "quadrupole_coupling_size_MHz": 7.1, "highest_NQR_line_MHz": 2.02}, "O3": {"Vzz_1e21_V_per_m2": 4.18, "asymmetry": 0.49, "Vzz_axis": "towards a neighbouring Si", "isotope": "17O", "quadrupole_coupling_size_MHz": 2.59, "highest_NQR_line_MHz": 0.744}, "O4": {"Vzz_1e21_V_per_m2": 4.2, "asymmetry": 0.31, "Vzz_axis": "towards a neighbouring Si", "isotope": "17O", "quadrupole_coupling_size_MHz": 2.6, "highest_NQR_line_MHz": 0.766}}}, "ground_state": {"method": "r²SCAN", "program": "dft", "energy_above_hull_meV_per_atom": 47, "magnetic_order": "none"}, "notes_on_the_results": {"notes": ["By Löwdin's projections, O1's p orbital along the axis of Vzz holds 1.63 electrons, and the two across it 1.74 each on average; O2's p orbital along the axis of Vzz holds 1.49 electrons, and the two across it 1.79 each on average; O4's p orbital along the axis of Vzz holds 1.63 electrons, and the two across it 1.74 each on average. These counts move charge from anions to cations, so they compare only between sites with like neighbours, and to about 0.03 electron. In our tests such counts followed large changes of a gradient, but not always those of about 10%.", "The remaining notes are on the crystal's structure and ground state.", "The crystal's relaxation moved far from the starting structure."]}, "run_times": {"this_property": ["r²SCAN single point with electric field gradients (16 atoms, 144 k-points): 17 s on 16 vCPUs (Intel Xeon).", "r²SCAN single point (16 atoms, 144 k-points): 23 s on 16 vCPUs (Intel Xeon).", "Together these used 11 vCPU-minutes."]}}